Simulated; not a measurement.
{"formula": "Cs2RbKBr4", "space_group": "P2/m", "property": "electric field gradients and quadrupole couplings", "method": {"name": "r²SCAN+rVV10", "program": "dft", "known_error": "In our tests on 74 crystals, 83 quadrupole couplings of various elements lay typically 10% from the measured ones, and within 25% four times in five, though small ones can be far off."}, "notes": ["The gradients are for atoms at rest. Vzz is the tensor's principal value of largest size. A coupling is the size of eQVzz/h, for the isotope's tabulated quadrupole moment Q (Stone, IAEA, INDC(NDS)-0833, 2021). A site's number counts its element's sites in the structure's order.", "The remaining notes are on the crystal's structure and ground state.", "The gap of a halide in r²SCAN+rVV10 is typically 25 to 35% too narrow, by our tests."], "structure": {"cell": {"a": 8.479, "b": 4.893, "c": 8.59, "beta": 109.18}, "sites": [["Cs", "1a", 0, 0, 0], ["Cs", "1e", 0.5, 0.5, 0], ["Rb", "1f", 0, 0.5, 0.5], ["K", "1g", 0.5, 0, 0.5], ["Br", "2m", 0.2492, 0, 0.7296], ["Br", "2n", 0.2635, 0.5, 0.2738]], "relaxed_in": "r²SCAN+rVV10", "starting_structure": "a calculated one from the Alexandria database"}, "values": {"sites": {"Cs1": {"Vzz_1e21_V_per_m2": -3.07, "asymmetry": 0.3, "isotope": "133Cs", "quadrupole_coupling_size_MHz": 0.255, "highest_NQR_line_MHz": 0.054}, "Cs2": {"Vzz_1e21_V_per_m2": -3.82, "asymmetry": 0.28, "isotope": "133Cs", "quadrupole_coupling_size_MHz": 0.317, "highest_NQR_line_MHz": 0.067}, "Rb": {"Vzz_1e21_V_per_m2": 1.39, "asymmetry": 0.39, "isotope": "87Rb", "quadrupole_coupling_size_MHz": 4.5, "highest_NQR_line_MHz": 2.31}, "K": {"Vzz_1e21_V_per_m2": 0.41, "asymmetry": 0.32, "isotope": "39K", "quadrupole_coupling_size_MHz": 0.601, "highest_NQR_line_MHz": 0.305}, "Br1": {"Vzz_1e21_V_per_m2": 1.29, "asymmetry": 0.11, "Vzz_axis": "along its bonds to Cs and K", "isotope": "79Br", "quadrupole_coupling_size_MHz": 9.65, "highest_NQR_line_MHz": 4.84}, "Br2": {"Vzz_1e21_V_per_m2": -1.3, "asymmetry": 0.24, "Vzz_axis": "along its bonds to Cs and Rb", "isotope": "79Br", "quadrupole_coupling_size_MHz": 9.67, "highest_NQR_line_MHz": 4.88}}}, "ground_state": {"method": "r²SCAN+rVV10", "program": "dft", "energy_above_hull_meV_per_atom": 30, "magnetic_order": "none"}, "notes_on_the_results": {"notes": ["By Löwdin's projections, Br1's p orbital along the axis of Vzz holds 1.87 electrons, and the two across it 1.87 each on average; Br2's p orbital along the axis of Vzz holds 1.87 electrons, and the two across it 1.87 each on average. These counts move charge from anions to cations, so they compare only between sites with like neighbours, and to about 0.03 electron. In our tests an imbalance of under 0.2 electron followed the gradient poorly."]}, "run_times": {"this_property": ["r²SCAN+rVV10 single point with electric field gradients (8 atoms, 120 k-points): 32 s on 4 vCPUs (Intel Xeon).", "r²SCAN+rVV10 single point (8 atoms, 120 k-points): 37 s on 4 vCPUs (Intel Xeon).", "Together these used 4.6 vCPU-minutes."]}}